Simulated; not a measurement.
{"formula": "In2BP3O12", "space_group": "P6_3/m", "property": "relaxed structure and ground state", "method": {"name": "r²SCAN+rVV10", "program": "dft", "in_general": "The crystal is relaxed with density functional theory in a plane-wave PAW code, using r²SCAN+rVV10, with spin. That is r²SCAN, a meta-GGA functional, with the nonlocal rVV10 term for dispersion forces. DFT starts from a learned potential's guess (PET-MAD or PET-OMat) where that lies near the starting structure, and from the starting structure too where the guess goes far. A few collinear magnetic orders are tried wherever a moment survives, and the relaxation keeps the starting symmetry unless such an order lowers it. All this is at 0 K, for perfectly ordered crystals, without zero-point energy, spin–orbit coupling or a Hubbard U."}, "structure": {"cell": {"a": 8.147, "c": 7.768}, "sites": [["In", "4f", "1/3", "2/3", 0.0449], ["B", "2a", 0, 0, 0.25], ["P", "6h", 0.3496, 0.0422, 0.25], ["O", "6h", 0.0657, 0.1899, 0.25], ["O", "6h", 0.1216, 0.5151, 0.25], ["O", "12i", 0.1559, 0.7393, 0.5859]], "relaxed_in": "r²SCAN+rVV10", "starting_structure": "a measured one from the Crystallography Open Database", "before_relaxation": {"space_group": "P6_3/m", "cell": {"a": 8.17, "c": 7.737}, "sites": [["In", "4f", "1/3", "2/3", 0.0442], ["B", "2a", 0, 0, 0.25], ["P", "6h", 0.3506, 0.0417, 0.25], ["O", "6h", 0.0611, 0.188, 0.25], ["O", "6h", 0.1251, 0.5137, 0.25], ["O", "12i", 0.1539, 0.7338, 0.5866]]}}, "values": {"volume_Å3_per_atom": 12.4, "density_g_per_cm3": 3.91, "formation_energy_eV_per_atom": -2.354, "cohesive_energy_eV_per_atom": 5.49, "band_gap_eV": 4.87, "least_direct_gap_eV": 4.87, "magnetic_order": "none"}, "measured": ["Measured at an unlisted temperature: a = 8.170 Å and c = 7.737 Å (Zhang et al., Journal of Solid State Chemistry, 2010; COD 1563587). The relaxed volume is 0.2% smaller. In the measured cell, the relaxed fractional coordinates put every atom within 0.04 Å of its measured place."], "notes_on_the_results": {"notes": ["Relaxed In₂BP₃O₁₂: space group P6_3/m, 36 atoms in the primitive cell, 12.40 Å³ per atom, 3.91 g/cm³", "Neighbours: In has 6 O (3 at 2.08 and 3 at 2.22 Å) [InO₆ octahedron, angles 74 to 98°]. B has 3 O at 1.36 Å. P has 4 O (2 at 1.51, 1 at 1.55 and 1 at 1.59 Å). O1 has 1 B at 1.36 Å and 1 P at 1.59 Å (B–O–P 131°). O2 has 1 P at 1.55 Å and 2 In at 2.22 Å. O3 has 1 P at 1.51 Å and 1 In at 2.08 Å (P–O–In 140°). The shortest In–In distance is 3.19 Å.", "Formation energy: −2.354 eV per atom, from fcc In (space group Fm-3m), α-rhombohedral B (space group R-3m), black P (space group Cmce; measured enthalpies usually start from red P or else from white P, which lies higher) and O₂ molecules.", "Magnetism: no moments survive from a start with parallel spins.", "Band gap (r²SCAN+rVV10): 4.87 eV, direct, at Γ."]}, "run_times": {"this_calculation": ["The learned potential PET-MAD, first guess at the structure, which DFT may not use (36 atoms): 11 s on 4 vCPUs (AMD EPYC).", "r²SCAN+rVV10 single point, 2 runs (36 atoms): 10 s (5×5×5 k-mesh) and 18 s (3×3×3 k-mesh, spin-polarised) on 16 vCPUs.", "r²SCAN+rVV10 relaxation (36 atoms, 3×3×3 k-mesh, 8 steps): 12 s on 16 vCPUs (AMD EPYC).", "r²SCAN+rVV10 single point with band energies (36 atoms, 3×3×3 k-mesh, bands at 48 k-points): 10 s on 16 vCPUs (AMD EPYC).", "r²SCAN+rVV10 single point with band energies (36 atoms, 3×3×3 k-mesh, bands at 3 k-points): 7 s on 4 vCPUs (AMD EPYC).", "Together these used 15 vCPU-minutes."]}}